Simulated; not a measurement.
{"material": "amorphous B₀.₉Mg₀.₁O₀.₈₈N₀.₃₈ on Ge", "family": "amorphous insulators on silicon, germanium and other cubic channels", "design": {"channel": "Ge", "host": "B", "guest": "Mg", "share": 0.1, "nitrogen": 0.3}, "what": "one periodic stack of amorphous B₀.₉Mg₀.₁O₀.₈₈N₀.₃₈ and Ge(001), with two interfaces", "formula": "Mg8B69Ge88N33O78", "method": "A stack is periodic, with two abrupt interfaces on Ge(001), and has no native oxide, interlayer, hydrogen or fixed charge. The insulator has just enough extra anions to take the electrons of the faces' cut bonds. The insulator was melted and quenched between the faces by the learned potential PET-MAD, with every mass set to 25 u, under restraints that keep the channel whole, its back bonds free of anions, the anions apart and the film unpolarised. Then r²SCAN relaxed it for up to about eight steps at one k-point, with the channel's inner planes held, and lined up the two sides by the potentials at their atoms. The insulator's edges are medians over 6 cells of the glass alone, which PET-MAD quenched and r²SCAN relaxed. They are from PBE0 with 1/ε∞ of exact exchange, in one snapshot of PET-MAD's zero-point and 300 K vibrations. The channel's edges are HSE06's at r²SCAN's lattice, with the valence edge raised as spin–orbit coupling raises r²SCAN's. The code is our DFT code, but for the channel's lattice and spin–orbit shift and the glass's ε∞, which are VASP's.", "check_against_measurements": {"summary": "This method failed its check, against internal photoemission from one group on 12 channels and photoemission from seven groups on silicon. Between channels, a change in the insulator's conduction edge over the channel's valence edge was 0.68 eV off (root mean square), where 0.5 was allowed and predicting no change gives 0.70. A change of insulator was 0.69 eV off for electrons, against 0.64, and 0.87 for holes, against 0.92. Without silica, both were about twice as far off as predicting no change. Against internal photoemission, the conduction edges of insulators other than silica lay 0.5 eV too low on silicon, on average, and 0.5 eV too high on germanium. Barriers for holes were 0.7 eV too high on average, and Al₂O₃'s and HfO₂'s on silicon 0.9 to 2.3 eV too high. Nine of the alloy channels weren't compared, SiGe among them. The channel's gap, which the barrier for electrons subtracts, is unchecked, as are the density, the permittivity and the bonds.", "properties": {}}, "caveats": ["The potential feels no long-range field, and it sets where the ions near the interface end up, and so the interface's dipole. Melting eight pairs again in r²SCAN moved their mean barriers by up to 0.7 eV, and the standard errors leave that out.", "A stack has a gap if r²SCAN gives it over 0.3 eV at its one k-point. The others are averaged in, and the mean is unsound if they are the majority.", "By our own rule, a cell is partly crystallised if its cations' strongest Bragg peak is over half a perfect crystal's. Glassy ones have 0.15 to 0.4 of it, and some lie between.", "The hybrid's gaps of these glasses can miss those of real films by about 2 eV either way. Silica's is 9.9 eV against a measured 8.9 (Afanas'ev and Stesmans, 2000)."], "this_stack": {"electron_barrier_ev": null, "hole_barrier_ev": null, "r2scan_gap_at_one_k_point_ev": 0.049}, "mean_of_all_stacks": {"electron_barrier_ev": null, "hole_barrier_ev": null, "percent_with_a_gap": 0.0}, "partly_crystallised": false, "strongest_bragg_peak_of_the_cations": 0.1, "mean_atom_of_the_channel_faces": {"bonds_to_insulator_anions": 1.875, "bonds_to_insulator_cations": 0.062, "bonds_along_the_face": 0.0, "share_with_under_four_bonds": 0.125}, "largest_force_left_ev_angstrom": 0.103, "quench_ps": 13.8, "structure_from_learned_potential": {"lattice_angstrom": [[11.361, 0.0, 0.0], [0.0, 11.361, 0.0], [0.0, 0.0, 36.74]], "sites_fractional": [["Ge", 0.0136, 0.0037, 0.3819], ["Ge", 0.2062, 0.2018, 0.3936], ["Ge", 0.0105, 0.4869, 0.3926], ["Ge", 0.3071, 0.8202, 0.3871], ["Ge", 0.5212, 0.0146, 0.3837], ["Ge", 0.7357, 0.2287, 0.3771], ["Ge", 0.5142, 0.5142, 0.3857], ["Ge", 0.8061, 0.7958, 0.3883], ["Ge", 0.1297, 0.3616, 0.3507], ["Ge", 0.368, 0.1276, 0.3501], ["Ge", 0.1387, 0.8723, 0.3463], ["Ge", 0.3699, 0.639, 0.3518], ["Ge", 0.6226, 0.3792, 0.3457], ["Ge", 0.8823, 0.1201, 0.3428], ["Ge", 0.6393, 0.8741, 0.3484], ["Ge", 0.8865, 0.6246, 0.3526], ["Ge", 0.0028, 0.2544, 0.3085], ["Ge", 0.2536, 0.0027, 0.3084], ["Ge", 0.0049, 0.7475, 0.3104], ["Ge", 0.2504, 0.5002, 0.3124], ["Ge", 0.4961, 0.2499, 0.3098], ["Ge", 0.7509, 0.0003, 0.3073], ["Ge", 0.5035, 0.7495, 0.3108], ["Ge", 0.7552, 0.5065, 0.311], ["Ge", 0.125, 0.125, 0.2706], ["Ge", 0.375, 0.375, 0.2706], ["Ge", 0.125, 0.625, 0.2706], ["Ge", 0.375, 0.875, 0.2706], ["Ge", 0.625, 0.125, 0.2706], ["Ge", 0.875, 0.375, 0.2706], ["Ge", 0.625, 0.625, 0.2706], ["Ge", 0.875, 0.875, 0.2706], ["Ge", 0.0, 0.0, 0.2319], ["Ge", 0.25, 0.25, 0.2319], ["Ge", 0.0, 0.5, 0.2319], ["Ge", 0.25, 0.75, 0.2319], ["Ge", 0.5, 0.0, 0.2319], ["Ge", 0.75, 0.25, 0.2319], ["Ge", 0.5, 0.5, 0.2319], ["Ge", 0.75, 0.75, 0.2319], ["Ge", 0.125, 0.375, 0.1933], ["Ge", 0.375, 0.125, 0.1933], ["Ge", 0.125, 0.875, 0.1933], ["Ge", 0.375, 0.625, 0.1933], ["Ge", 0.625, 0.375, 0.1933], ["Ge", 0.875, 0.125, 0.1933], ["Ge", 0.625, 0.875, 0.1933], ["Ge", 0.875, 0.625, 0.1933], ["Ge", 0.0, 0.25, 0.1546], ["Ge", 0.25, 0.0, 0.1546], ["Ge", 0.0, 0.75, 0.1546], ["Ge", 0.25, 0.5, 0.1546], ["Ge", 0.5, 0.25, 0.1546], ["Ge", 0.75, 0.0, 0.1546], ["Ge", 0.5, 0.75, 0.1546], ["Ge", 0.75, 0.5, 0.1546], ["Ge", 0.125, 0.125, 0.116], ["Ge", 0.375, 0.375, 0.116], ["Ge", 0.125, 0.625, 0.116], ["Ge", 0.375, 0.875, 0.116], ["Ge", 0.625, 0.125, 0.116], ["Ge", 0.875, 0.375, 0.116], ["Ge", 0.625, 0.625, 0.116], ["Ge", 0.875, 0.875, 0.116], ["Ge", 0.0032, 0.9972, 0.0764], ["Ge", 0.2522, 0.2458, 0.0772], ["Ge", 0.9978, 0.5024, 0.0758], ["Ge", 0.2586, 0.7477, 0.0809], ["Ge", 0.4972, 0.0016, 0.0772], ["Ge", 0.7532, 0.2479, 0.078], ["Ge", 0.5015, 0.501, 0.0782], ["Ge", 0.7486, 0.7535, 0.0753], ["Ge", 0.136, 0.3787, 0.0403], ["Ge", 0.3706, 0.1206, 0.0367], ["Ge", 0.1449, 0.8725, 0.0423], ["Ge", 0.3955, 0.6452, 0.0425], ["Ge", 0.6345, 0.3836, 0.041], ["Ge", 0.8776, 0.1255, 0.0387], ["Ge", 0.6179, 0.8793, 0.0382], ["Ge", 0.876, 0.6315, 0.0348], ["Ge", 0.9962, 0.2662, 0.0039], ["Ge", 0.252, 0.9886, 0.9941], ["Ge", 0.0394, 0.7365, 0.0047], ["Ge", 0.2477, 0.5343, 0.0096], ["Ge", 0.5144, 0.2486, 0.0064], ["Ge", 0.7176, 0.0361, 0.0024], ["Ge", 0.4931, 0.7682, 0.9939], ["Ge", 0.7721, 0.477, 0.9974], ["O", 0.8229, 0.7822, 0.8742], ["N", 0.0292, 0.0179, 0.9288], ["O", 0.4424, 0.3276, 0.9637], ["Mg", 0.9863, 0.6146, 0.6671], ["N", 0.3182, 0.1786, 0.6775], ["N", 0.6768, 0.8097, 0.9253], ["B", 0.5098, 0.6962, 0.7321], ["O", 0.5913, 0.1808, 0.7661], ["O", 0.2881, 0.2932, 0.9228], ["O", 0.0513, 0.2275, 0.7643], ["B", 0.7803, 0.4747, 0.8687], ["O", 0.1163, 0.1184, 0.6606], ["B", 0.5044, 0.8233, 0.4624], ["N", 0.4621, 0.4828, 0.917], ["O", 0.5731, 0.2056, 0.5363], ["B", 0.73, 0.4037, 0.7222], ["O", 0.6526, 0.8081, 0.5786], ["N", 0.2994, 0.9479, 0.9465], ["O", 0.5609, 0.6238, 0.7097], ["O", 0.434, 0.3579, 0.5425], ["O", 0.4252, 0.8875, 0.8409], ["Mg", 0.9486, 0.3496, 0.7753], ["O", 0.6798, 0.1009, 0.4673], ["B", 0.1492, 0.3952, 0.5273], ["B", 0.3345, 0.8346, 0.718], ["O", 0.1382, 0.0966, 0.9832], ["O", 0.1764, 0.8769, 0.5234], ["O", 0.9345, 0.0119, 0.6603], ["O", 0.3885, 0.9254, 0.7308], ["B", 0.5834, 0.286, 0.7535], ["B", 0.8252, 0.4115, 0.6611], ["O", 0.8842, 0.3657, 0.9883], ["B", 0.4739, 0.5476, 0.6014], ["B", 0.6272, 0.0916, 0.6702], ["B", 0.7535, 0.5087, 0.9202], ["B", 0.37, 0.9071, 0.8727], ["O", 0.6197, 0.6701, 0.9783], ["O", 0.2161, 0.6158, 0.8662], ["N", 0.6039, 0.3673, 0.7242], ["B", 0.6063, 0.0098, 0.4764], ["Mg", 0.2498, 0.7947, 0.4846], ["N", 0.1867, 0.4026, 0.8753], ["O", 0.768, 0.8936, 0.6463], ["B", 0.2861, 0.8352, 0.9279], ["B", 0.5397, 0.0908, 0.9517], ["O", 0.451, 0.4355, 0.4252], ["B", 0.9954, 0.3775, 0.4702], ["B", 0.3491, 0.1174, 0.8571], ["B", 0.7616, 0.172, 0.8709], ["O", 0.6956, 0.6438, 0.7947], ["B", 0.9692, 0.5639, 0.7518], ["O", 0.383, 0.713, 0.7304], ["B", 0.6392, 0.6862, 0.4282], ["B", 0.7605, 0.742, 0.904], ["O", 0.94, 0.6341, 0.722], ["Mg", 0.8528, 0.3071, 0.9342], ["B", 0.2024, 0.524, 0.8895], ["O", 0.2255, 0.7671, 0.4277], ["N", 0.4212, 0.1315, 0.9412], ["O", 0.636, 0.5906, 0.405], ["B", 0.8931, 0.9623, 0.7841], ["O", 0.7232, 0.4415, 0.9518], ["O", 0.9734, 0.8157, 0.9153], ["B", 0.0629, 0.199, 0.7302], ["B", 0.3545, 0.4424, 0.5532], ["O", 0.7548, 0.4639, 0.6885], ["N", 0.1304, 0.6172, 0.9844], ["B", 0.9131, 0.8542, 0.8851], ["O", 0.3761, 0.5198, 0.5795], ["B", 0.9683, 0.2212, 0.852], ["B", 0.1977, 0.1854, 0.6797], ["O", 0.9349, 0.9636, 0.8712], ["O", 0.0132, 0.8639, 0.976], ["N", 0.2169, 0.606, 0.701], ["N", 0.6317, 0.1225, 0.4014], ["N", 0.9079, 0.579, 0.7857], ["B", 0.4234, 0.1425, 0.6831], ["O", 0.3956, 0.0888, 0.8243], ["O", 0.8046, 0.0269, 0.7809], ["B", 0.3664, 0.3588, 0.4263], ["O", 0.2444, 0.8216, 0.6947], ["B", 0.1313, 0.6287, 0.8393], ["B", 0.0941, 0.4078, 0.8487], ["B", 0.7923, 0.5815, 0.8027], ["N", 0.9343, 0.4554, 0.6497], ["Mg", 0.6699, 0.0924, 0.8058], ["O", 0.77, 0.173, 0.5974], ["O", 0.577, 0.9221, 0.4532], ["O", 0.9082, 0.9039, 0.4043], ["B", 0.0161, 0.0813, 0.6778], ["B", 0.1185, 0.5404, 0.4831], ["B", 0.6185, 0.711, 0.6036], ["N", 0.1, 0.0997, 0.4099], ["O", 0.5742, 0.9923, 0.9335], ["O", 0.7674, 0.7448, 0.7413], ["B", 0.8178, 0.9907, 0.6639], ["O", 0.5288, 0.6513, 0.5886], ["O", 0.7641, 0.9649, 0.9613], ["O", 0.2328, 0.2394, 0.596], ["B", 0.8425, 0.7048, 0.7159], ["N", 0.1092, 0.7323, 0.8212], ["O", 0.8538, 0.2096, 0.8442], ["B", 0.3128, 0.6064, 0.7238], ["B", 0.9939, 0.047, 0.8917], ["O", 0.7694, 0.3145, 0.6456], ["O", 0.0025, 0.216, 0.9559], ["N", 0.8235, 0.5112, 0.8348], ["O", 0.0285, 0.1521, 0.8767], ["N", 0.6386, 0.0332, 0.5715], ["B", 0.3824, 0.2479, 0.9407], ["O", 0.3532, 0.515, 0.9734], ["O", 0.0459, 0.4759, 0.7489], ["O", 0.1061, 0.3936, 0.6123], ["B", 0.2071, 0.9619, 0.5436], ["B", 0.147, 0.3134, 0.587], ["B", 0.7563, 0.7754, 0.653], ["B", 0.0069, 0.8972, 0.9407], ["B", 0.6434, 0.9163, 0.5748], ["N", 0.3454, 0.0272, 0.8851], ["O", 0.998, 0.1112, 0.7134], ["B", 0.9427, 0.534, 0.8209], ["O", 0.9191, 0.2864, 0.4782], ["N", 0.0577, 0.5211, 0.8353], ["O", 0.7891, 0.1865, 0.9061], ["O", 0.1044, 0.3186, 0.5511], ["B", 0.6785, 0.7151, 0.7649], ["O", 0.1155, 0.601, 0.4056], ["O", 0.0273, 0.3146, 0.8354], ["O", 0.8356, 0.7279, 0.6794], ["O", 0.9342, 0.2881, 0.6073], ["N", 0.9554, 0.4058, 0.4329], ["B", 0.5922, 0.0875, 0.5383], ["B", 0.0607, 0.1083, 0.9548], ["N", 0.347, 0.501, 0.7434], ["N", 0.7595, 0.635, 0.9258], ["B", 0.4576, 0.9822, 0.8192], ["N", 0.7817, 0.2444, 0.4259], ["N", 0.6056, 0.1409, 0.9814], ["B", 0.6741, 0.9272, 0.939], ["N", 0.6657, 0.4803, 0.8843], ["N", 0.9812, 0.8904, 0.7886], ["Mg", 0.184, 0.4354, 0.7203], ["B", 0.6728, 0.1088, 0.603], ["B", 0.448, 0.4576, 0.7528], ["B", 0.8749, 0.3052, 0.4426], ["N", 0.1471, 0.6442, 0.4718], ["N", 0.5313, 0.1045, 0.6936], ["O", 0.4097, 0.1694, 0.5721], ["O", 0.5668, 0.7551, 0.7595], ["O", 0.2168, 0.7512, 0.9426], ["B", 0.3506, 0.0377, 0.9238], ["O", 0.2519, 0.455, 0.5324], ["O", 0.8087, 0.3789, 0.7469], ["O", 0.4091, 0.832, 0.4816], ["B", 0.1586, 0.6673, 0.4333], ["N", 0.2377, 0.0491, 0.5639], ["Mg", 0.5112, 0.0292, 0.7448], ["O", 0.5085, 0.4895, 0.63], ["B", 0.5577, 0.4778, 0.8977], ["O", 0.1466, 0.2613, 0.7072], ["O", 0.2996, 0.2269, 0.861], ["N", 0.6796, 0.6961, 0.6359], ["O", 0.7424, 0.7487, 0.4302], ["N", 0.0834, 0.4313, 0.4937], ["B", 0.1797, 0.6392, 0.9481], ["O", 0.3407, 0.8167, 0.8955], ["O", 0.8543, 0.4531, 0.8992], ["Mg", 0.6107, 0.5531, 0.6659], ["B", 0.9915, 0.3833, 0.6235], ["B", 0.0471, 0.8095, 0.804], ["O", 0.1849, 0.5445, 0.9256], ["O", 0.7414, 0.0651, 0.6813], ["B", 0.6968, 0.1505, 0.4343], ["B", 0.4183, 0.4516, 0.9506], ["O", 0.5409, 0.7165, 0.447], ["O", 0.101, 0.7264, 0.6587], ["N", 0.2818, 0.2832, 0.4288], ["B", 0.2572, 0.3028, 0.8862], ["O", 0.5436, 0.9772, 0.7951], ["N", 0.5491, 0.4045, 0.7645], ["B", 0.1857, 0.7174, 0.6832], ["B", 0.8239, 0.259, 0.6172], ["O", 0.5688, 0.0077, 0.5117], ["B", 0.4688, 0.2475, 0.5513], ["B", 0.2889, 0.149, 0.5771], ["O", 0.6071, 0.0994, 0.6327], ["B", 0.6756, 0.7015, 0.9474], ["O", 0.6643, 0.1309, 0.8558]]}, "structure_after_r2scan": {"lattice_angstrom": [[11.361, 0.0, 0.0], [0.0, 11.361, 0.0], [0.0, 0.0, 36.74]], "sites_fractional": [["Ge", 0.0074, 0.0051, 0.3805], ["Ge", 0.204, 0.2012, 0.3926], ["Ge", 0.0105, 0.481, 0.3923], ["Ge", 0.294, 0.8215, 0.3863], ["Ge", 0.5346, 0.0161, 0.387], ["Ge", 0.7362, 0.2414, 0.3764], ["Ge", 0.5052, 0.519, 0.3845], ["Ge", 0.802, 0.7955, 0.3875], ["Ge", 0.1274, 0.3605, 0.3492], ["Ge", 0.3676, 0.1179, 0.3523], ["Ge", 0.1302, 0.8713, 0.345], ["Ge", 0.3604, 0.6403, 0.3515], ["Ge", 0.617, 0.3843, 0.3451], ["Ge", 0.8769, 0.1258, 0.3425], ["Ge", 0.6379, 0.8723, 0.3475], ["Ge", 0.8848, 0.6209, 0.3534], ["Ge", 0.0023, 0.2526, 0.3077], ["Ge", 0.2511, 0.0004, 0.3086], ["Ge", 0.0007, 0.7453, 0.31], ["Ge", 0.2502, 0.4992, 0.3116], ["Ge", 0.4931, 0.2456, 0.3107], ["Ge", 0.7494, 0.0004, 0.3073], ["Ge", 0.4999, 0.7475, 0.3108], ["Ge", 0.754, 0.5066, 0.3105], ["Ge", 0.125, 0.125, 0.2706], ["Ge", 0.375, 0.375, 0.2706], ["Ge", 0.125, 0.625, 0.2706], ["Ge", 0.375, 0.875, 0.2706], ["Ge", 0.625, 0.125, 0.2706], ["Ge", 0.875, 0.375, 0.2706], ["Ge", 0.625, 0.625, 0.2706], ["Ge", 0.875, 0.875, 0.2706], ["Ge", 0.0, 0.0, 0.2319], ["Ge", 0.25, 0.25, 0.2319], ["Ge", 0.0, 0.5, 0.2319], ["Ge", 0.25, 0.75, 0.2319], ["Ge", 0.5, 0.0, 0.2319], ["Ge", 0.75, 0.25, 0.2319], ["Ge", 0.5, 0.5, 0.2319], ["Ge", 0.75, 0.75, 0.2319], ["Ge", 0.125, 0.375, 0.1933], ["Ge", 0.375, 0.125, 0.1933], ["Ge", 0.125, 0.875, 0.1933], ["Ge", 0.375, 0.625, 0.1933], ["Ge", 0.625, 0.375, 0.1933], ["Ge", 0.875, 0.125, 0.1933], ["Ge", 0.625, 0.875, 0.1933], ["Ge", 0.875, 0.625, 0.1933], ["Ge", 0.0, 0.25, 0.1546], ["Ge", 0.25, 0.0, 0.1546], ["Ge", 0.0, 0.75, 0.1546], ["Ge", 0.25, 0.5, 0.1546], ["Ge", 0.5, 0.25, 0.1546], ["Ge", 0.75, 0.0, 0.1546], ["Ge", 0.5, 0.75, 0.1546], ["Ge", 0.75, 0.5, 0.1546], ["Ge", 0.125, 0.125, 0.116], ["Ge", 0.375, 0.375, 0.116], ["Ge", 0.125, 0.625, 0.116], ["Ge", 0.375, 0.875, 0.116], ["Ge", 0.625, 0.125, 0.116], ["Ge", 0.875, 0.375, 0.116], ["Ge", 0.625, 0.625, 0.116], ["Ge", 0.875, 0.875, 0.116], ["Ge", 0.001, 0.9985, 0.0763], ["Ge", 0.249, 0.2456, 0.0771], ["Ge", 0.9962, 0.5007, 0.0753], ["Ge", 0.2572, 0.749, 0.0806], ["Ge", 0.496, 0.0015, 0.0771], ["Ge", 0.7507, 0.2491, 0.0775], ["Ge", 0.4997, 0.5016, 0.0782], ["Ge", 0.7469, 0.7532, 0.0752], ["Ge", 0.1299, 0.3726, 0.0386], ["Ge", 0.3629, 0.1163, 0.0363], ["Ge", 0.1374, 0.8694, 0.042], ["Ge", 0.393, 0.645, 0.0421], ["Ge", 0.6264, 0.3797, 0.0398], ["Ge", 0.8713, 0.1227, 0.0377], ["Ge", 0.6106, 0.8732, 0.038], ["Ge", 0.8686, 0.6262, 0.0338], ["Ge", 0.9849, 0.264, 0.0021], ["Ge", 0.2403, 0.9854, 0.9939], ["Ge", 0.0333, 0.7307, 0.0048], ["Ge", 0.2437, 0.5299, 0.011], ["Ge", 0.5068, 0.2419, 0.0058], ["Ge", 0.7102, 0.0306, 0.0021], ["Ge", 0.4878, 0.7631, 0.9918], ["Ge", 0.7624, 0.4708, 0.9958], ["O", 0.8203, 0.7686, 0.8736], ["N", 0.0186, 0.0086, 0.9281], ["O", 0.4325, 0.3178, 0.9636], ["Mg", 0.9767, 0.5614, 0.6709], ["N", 0.2737, 0.1343, 0.6757], ["N", 0.6768, 0.8028, 0.925], ["B", 0.469, 0.6304, 0.7264], ["O", 0.5754, 0.126, 0.7553], ["O", 0.2787, 0.2819, 0.9223], ["O", 0.9817, 0.1888, 0.7608], ["B", 0.7651, 0.4532, 0.8681], ["O", 0.0774, 0.0563, 0.6619], ["B", 0.473, 0.8447, 0.4526], ["N", 0.4473, 0.4736, 0.9167], ["O", 0.5737, 0.1376, 0.5342], ["B", 0.7007, 0.3698, 0.7224], ["O", 0.658, 0.7448, 0.5736], ["N", 0.2904, 0.9394, 0.9474], ["O", 0.5192, 0.5603, 0.7034], ["O", 0.4572, 0.3046, 0.5405], ["O", 0.3884, 0.8702, 0.8393], ["Mg", 0.8982, 0.3128, 0.7814], ["O", 0.6831, 0.0954, 0.4642], ["B", 0.153, 0.3736, 0.5261], ["B", 0.3061, 0.7791, 0.712], ["O", 0.1256, 0.0905, 0.9824], ["O", 0.132, 0.8831, 0.513], ["O", 0.895, 0.9533, 0.6582], ["O", 0.3739, 0.8622, 0.7236], ["B", 0.5547, 0.2297, 0.7425], ["B", 0.8137, 0.361, 0.6638], ["O", 0.8765, 0.364, 0.9853], ["B", 0.4648, 0.4912, 0.5934], ["B", 0.5889, 0.0422, 0.6629], ["B", 0.7393, 0.4987, 0.9194], ["B", 0.3471, 0.8952, 0.8728], ["O", 0.6149, 0.6657, 0.978], ["O", 0.1915, 0.6092, 0.8696], ["N", 0.5809, 0.3183, 0.7159], ["B", 0.6098, 0.0028, 0.4693], ["Mg", 0.2275, 0.8001, 0.4802], ["N", 0.1756, 0.3943, 0.8757], ["O", 0.7307, 0.8384, 0.6405], ["B", 0.2753, 0.8252, 0.9297], ["B", 0.5307, 0.081, 0.9515], ["O", 0.4441, 0.4397, 0.424], ["B", 0.9937, 0.3761, 0.4712], ["B", 0.3341, 0.1054, 0.8566], ["B", 0.7553, 0.1587, 0.8628], ["O", 0.6639, 0.5908, 0.7924], ["B", 0.9375, 0.5338, 0.7537], ["O", 0.342, 0.6531, 0.7223], ["B", 0.6197, 0.7028, 0.4245], ["B", 0.7574, 0.7316, 0.9036], ["O", 0.9054, 0.5917, 0.7215], ["Mg", 0.8384, 0.2918, 0.9309], ["B", 0.1882, 0.5132, 0.8915], ["O", 0.2049, 0.7673, 0.4252], ["N", 0.4134, 0.1216, 0.9406], ["O", 0.6234, 0.6009, 0.4043], ["B", 0.8755, 0.9273, 0.7802], ["O", 0.706, 0.4335, 0.9515], ["O", 0.9712, 0.8042, 0.9146], ["B", 0.0041, 0.1533, 0.728], ["B", 0.364, 0.3795, 0.546], ["O", 0.7409, 0.4208, 0.6887], ["N", 0.1217, 0.6072, 0.9862], ["B", 0.9114, 0.8402, 0.8838], ["O", 0.3681, 0.4668, 0.5702], ["B", 0.9652, 0.2086, 0.8492], ["B", 0.1531, 0.131, 0.6803], ["O", 0.9327, 0.9496, 0.8697], ["O", 0.0072, 0.856, 0.9755], ["N", 0.1575, 0.568, 0.697], ["N", 0.6358, 0.1324, 0.3996], ["N", 0.888, 0.5747, 0.7874], ["B", 0.3804, 0.0959, 0.6775], ["O", 0.3766, 0.0735, 0.8234], ["O", 0.7749, 0.9712, 0.7787], ["B", 0.3588, 0.3636, 0.4253], ["O", 0.2096, 0.7805, 0.6907], ["B", 0.1078, 0.6204, 0.8425], ["B", 0.0834, 0.3991, 0.8486], ["B", 0.7708, 0.5494, 0.8015], ["N", 0.931, 0.394, 0.6569], ["Mg", 0.6413, 0.0512, 0.7994], ["O", 0.7594, 0.1261, 0.5972], ["O", 0.5432, 0.9511, 0.4411], ["O", 0.9015, 0.9058, 0.4027], ["B", 0.9715, 0.0251, 0.6767], ["B", 0.1259, 0.5283, 0.4824], ["B", 0.613, 0.6473, 0.5976], ["N", 0.0941, 0.1017, 0.4083], ["O", 0.566, 0.981, 0.9342], ["O", 0.7202, 0.6891, 0.7367], ["B", 0.7776, 0.9336, 0.6597], ["O", 0.5294, 0.5877, 0.5794], ["O", 0.7579, 0.9605, 0.9611], ["O", 0.2482, 0.2347, 0.5852], ["B", 0.8059, 0.6569, 0.7133], ["N", 0.0854, 0.7261, 0.8253], ["O", 0.853, 0.1972, 0.8375], ["B", 0.2629, 0.5533, 0.7157], ["B", 0.9862, 0.0355, 0.8905], ["O", 0.7548, 0.2707, 0.6452], ["O", 0.9871, 0.2058, 0.9549], ["N", 0.8085, 0.477, 0.8328], ["O", 0.019, 0.1412, 0.8756], ["N", 0.6476, 0.9715, 0.5681], ["B", 0.3734, 0.2378, 0.9401], ["O", 0.351, 0.5067, 0.9755], ["O", 0.0047, 0.437, 0.7525], ["O", 0.1035, 0.3343, 0.6207], ["B", 0.1521, 0.9738, 0.5323], ["B", 0.149, 0.3003, 0.588], ["B", 0.7302, 0.7193, 0.6491], ["B", 0.0008, 0.8874, 0.9399], ["B", 0.6556, 0.8544, 0.5734], ["N", 0.332, 0.0164, 0.8852], ["O", 0.941, 0.0656, 0.7104], ["B", 0.9255, 0.5202, 0.8211], ["O", 0.9132, 0.2889, 0.479], ["N", 0.0392, 0.5113, 0.8369], ["O", 0.7783, 0.1789, 0.8984], ["O", 0.0952, 0.3452, 0.5566], ["B", 0.6373, 0.6535, 0.7615], ["O", 0.1201, 0.589, 0.4036], ["O", 0.0258, 0.3021, 0.8338], ["O", 0.8064, 0.6855, 0.6774], ["O", 0.9252, 0.2397, 0.6096], ["N", 0.9561, 0.4063, 0.4336], ["B", 0.6058, 0.0232, 0.5342], ["B", 0.0471, 0.0992, 0.9541], ["N", 0.2944, 0.4402, 0.7308], ["N", 0.7527, 0.6244, 0.9254], ["B", 0.424, 0.9607, 0.8166], ["N", 0.781, 0.2515, 0.4254], ["N", 0.597, 0.1336, 0.9809], ["B", 0.6691, 0.9196, 0.9389], ["N", 0.652, 0.47, 0.8842], ["N", 0.9795, 0.8757, 0.7821], ["Mg", 0.1226, 0.3847, 0.7172], ["B", 0.6631, 0.058, 0.5993], ["B", 0.3946, 0.3918, 0.7396], ["B", 0.8732, 0.3094, 0.4432], ["N", 0.156, 0.6304, 0.4698], ["N", 0.4899, 0.0572, 0.6852], ["O", 0.3791, 0.1111, 0.5532], ["O", 0.5216, 0.6811, 0.7561], ["O", 0.2115, 0.7401, 0.9461], ["B", 0.3421, 0.0277, 0.9237], ["O", 0.2706, 0.3749, 0.5211], ["O", 0.762, 0.3651, 0.7525], ["O", 0.3812, 0.8584, 0.4725], ["B", 0.1578, 0.6576, 0.4316], ["N", 0.1687, 0.0676, 0.5518], ["Mg", 0.484, 0.9785, 0.7378], ["O", 0.4888, 0.4349, 0.6234], ["B", 0.5428, 0.4679, 0.8972], ["O", 0.0988, 0.2065, 0.707], ["O", 0.2873, 0.2166, 0.8603], ["N", 0.6622, 0.6332, 0.6317], ["O", 0.721, 0.7671, 0.4284], ["N", 0.0851, 0.4228, 0.494], ["B", 0.1723, 0.6277, 0.95], ["O", 0.3234, 0.8058, 0.8966], ["O", 0.8395, 0.4385, 0.8988], ["Mg", 0.5873, 0.4908, 0.6615], ["B", 0.986, 0.3255, 0.6292], ["B", 0.031, 0.7977, 0.8036], ["O", 0.1782, 0.5317, 0.9282], ["O", 0.6984, 0.0075, 0.6761], ["B", 0.699, 0.1561, 0.4328], ["B", 0.409, 0.443, 0.9508], ["O", 0.5148, 0.7393, 0.4387], ["O", 0.06, 0.6947, 0.6535], ["N", 0.2735, 0.2887, 0.4272], ["B", 0.2463, 0.2933, 0.8858], ["O", 0.5035, 0.9446, 0.7907], ["N", 0.4944, 0.3386, 0.7512], ["B", 0.1422, 0.6842, 0.6789], ["B", 0.8121, 0.2129, 0.6177], ["O", 0.6017, 0.9551, 0.5032], ["B", 0.4657, 0.1861, 0.5434], ["B", 0.2623, 0.1352, 0.5633], ["O", 0.5808, 0.0554, 0.6253], ["B", 0.6725, 0.6948, 0.9469], ["O", 0.6618, 0.1138, 0.8467]]}, "definitions": "The barrier for holes is the channel's valence edge less the insulator's, and that for electrons is the insulator's conduction edge less the channel's. By our own rule, the glass's valence edge passes over one filled level for every 20 anions, which in oxides usually puts it 0.2 to 0.7 eV under the highest, and with nitrogen can put it further. Its conduction edge passes over up to as many empty levels that are spread over fewer than ten atoms.", "notes_on_the_results": {"why_null": "Most of this design's stacks have no gap, so charge can cross their interfaces and pin the line-up. The mean barriers are left null, as are those of each stack with no gap."}, "run_times": ["r²SCAN and HSE06 on the channel's crystal in our DFT code (8 atoms): 44 s on 16 vCPUs (Intel Xeon).", "melt, quench and vibrations of the glass with PET-MAD, 6 runs (138 atoms): 2,849 to 3,872 s each on 4 vCPUs (AMD EPYC).", "r²SCAN relaxation of the glass in our DFT code, 6 runs (138 atoms): 164 to 1,319 s each on 16 vCPUs (AMD EPYC, Intel Xeon).", "levels of the glass in our DFT code, once with HSE06 and twice with dielectric-dependent PBE0, 6 runs (138 atoms): 234 to 450 s each on 16 vCPUs (AMD EPYC).", "melt and quench of the insulator on the channel with PET-MAD, 10 runs (276 atoms): 718 to 1,959 s each on 16 vCPUs (AMD EPYC, Intel Xeon).", "r²SCAN relaxation of the stack in our DFT code, 10 runs (276 atoms): 259 to 540 s each on 16 vCPUs (AMD EPYC, Intel Xeon)."]}